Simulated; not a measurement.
{"formula": "SnNb3S6", "space_group": "P6_322", "property": "electron–phonon coupling and superconductivity", "method": {"name": "Harmonic phonons and their coupling to the electrons by linear response in PBEsol, with spin–orbit coupling, and then the isotropic Eliashberg equations, with an assumed μ* of 0.13, the conventional value (arXiv:cond-mat/9604124), which we take at the phonons' root mean square energy", "program": "dft", "known_error": "In our tests on 11 heavy superconductors it gave 0.4 to 3.4 times the measured transition temperatures, and typically 0.8 times."}, "notes": ["The mesh of phonons stands for a supercell 12 Å wide. The electrons' smearing of 0.4 eV, with which the phonons were calculated, can hide a weak charge-density wave. For the sums over the Fermi surface, the phonons and their coupling were interpolated onto a much denser mesh.", "With an eighth of the points on the mesh for the Fermi surface, λ comes out within 1%. The full mesh's density of states is within 3% of the converged one. The phonons' own mesh wasn't refined. At q = (0, 0, 0.5) and q = (0.5, 0, 0.5) in the reciprocal axes of the cell that is given, where a distortion would double the primitive cell, the phonons are merely interpolated, so an instability there could be missed.", "A transition temperature of zero means that none was found down to 0.1 K.", "It's in PBEsol since we don't run r²SCAN's linear response with spin–orbit coupling."], "caution": "Some of these results are doubtful; see the notes after them.", "values": {"electron_phonon_coupling_lambda": 0.27, "lambda_by_the_element_that_moves": {"Sn": 0.03, "Nb": 0.13, "S": 0.11}, "three_lowest_branches_share_of_lambda_percent": 3, "most_strongly_coupled_share_of_the_zone_that_gives_half_of_lambda_percent": 30, "superconducting_temperature_K": 0.0, "superconducting_temperature_at_other_mu_star_K": {"0.10": 0, "0.16": 0}, "superconducting_temperature_anisotropic_K": 0.0, "sommerfeld_coefficient_with_phonon_enhancement_mJ_per_K2_per_mol_of_formula_units": 8.8, "states_of_both_spins_at_fermi_level_per_eV_per_atom": 0.29, "plasma_energy_eV": 2.3, "root_mean_square_fermi_speed_1e6_m_per_s": 0.37, "coupling_weighted_logarithmic_mean_phonon_energy_meV": 22, "coupling_weighted_root_mean_square_phonon_energy_meV": 27, "lambda_times_mean_square_phonon_energy_meV2": 200, "phonon_energy_below_which_half_of_lambda_lies_meV": 22, "highest_phonon_energy_meV": 50}, "structure": {"cell": {"a": 5.827, "c": 14.481}, "sites": [["Sn", "2c", "1/3", "2/3", 0.25], ["Nb", "2a", 0, 0, 0], ["Nb", "4f", "1/3", "2/3", 0.5012], ["S", "12i", -0.0003, 0.3325, 0.6072]], "relaxed_in": "r²SCAN", "starting_structure": "a calculated one from the Materials Project"}, "ground_state": {"method": "r²SCAN", "program": "dft", "energy_above_hull_meV_per_atom": 0, "magnetic_order": "none"}, "notes_on_the_results": {"notes": ["The values aren't for the structure given, but for the one to which it relaxes again in PBEsol without spin–orbit coupling, where its volume is 3.2% smaller."]}, "run_times": {"this_property": ["PBEsol single point, 2 runs (20 atoms): 8 s (32 k-points) and 38 s (324 k-points) on 4 vCPUs (AMD EPYC).", "PBEsol relaxation (20 atoms, 147 k-points, 6 steps): 11 s on 16 vCPUs (AMD EPYC).", "PBEsol+SOC DFPT electron–phonon coupling with its ground state, Boltzmann resistivity and Eliashberg equations (20 atoms, 108 k-points, 4-point q-mesh, 2,048-point fine k- and q-mesh): 2.4 h on 60 vCPUs (Intel Xeon).", "Together these used 147 vCPU-hours."]}}